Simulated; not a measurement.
{"formula": "Pb2Cu(AsO4)2", "space_group": "C2/m", "property": "magnetic ground state among collinear orders", "method": {"name": "r²SCAN", "program": "dft", "known_error": "On insulators without a U in our tests, it told rightly whether a magnet has a net moment or is an antiferromagnet in 124 of 135, missed measured ordered moments by 0.4 μB on average, and gave an order to 9 of 22 that really have none. Its competing phases and elements may have used any of our builds. Put on one zero, their energies agreed within 0.13 meV per atom in nine of ten, but about one magnetic run in fifty ended in another state."}, "notes": ["The moments are spins alone, and a site's is that within a sphere whose radius is about 0.4 of its atom's shortest bond.", "A label such as O3 counts that element's sites, in the structure's order.", "The values with spin–orbit coupling rest on a further run, with no atom moved and the spins started along c. All the others leave it out.", "r²SCAN binds monovalent Cu in oxides too weakly against divalent Cu and the metal, by about 0.1 eV for each Cu atom in our test against measurement. So it makes Cu₂O unstable against CuO and Cu, though the real one is stable."], "caution": "Some of these results are doubtful; see the notes after them.", "structure": {"cell": {"a": 11.833, "b": 5.276, "c": 6.885, "beta": 106.72}, "sites": [["Pb", "4i", 0.3399, 0, 0.283], ["Cu", "2a", 0, 0, 0], ["As", "4i", 0.3556, 0, 0.7956], ["O", "4i", 0.216, 0, 0.6457], ["O", "4i", 0.4496, 0, 0.6523], ["O", "8j", 0.1247, 0.2463, 0.0441]], "relaxed_in": "r²SCAN", "starting_structure": "a calculated one, made by putting other elements into a structure from the Materials Project or the Crystallography Open Database and relaxing it with the learned potential PET-OMat"}, "values": {"magnetic_order": "antiferromagnetic", "kind_of_order_is_decided_in_this_method": true, "net_moment_μB_per_formula_unit": 0.0, "site_moments_μB": {"Cu": [0.67, -0.67], "O3": [0.06, -0.06]}, "with_spin_orbit": {"sizes_of_spin_moments_μB": {"Cu": 0.67}}, "without_it_on_the_same_k_points": {"sizes_of_spin_moments_μB": {"Cu": 0.67}}, "list_of_orders": [{"order": "the ground state's order (spins opposed in all of the Cu–Cu pairs at 5.28 Å, half at 6.48 Å and all at 6.88 Å)", "energy_meV_per_magnetic_atom": -18.6}, {"order": "spins opposed in all of the Cu–Cu pairs at 5.28 Å, half at 6.48 Å and none at 6.88 Å", "energy_meV_per_magnetic_atom": -18.6}, {"order": "spins opposed in none of the Cu–Cu pairs at 5.28 Å, all at 6.48 Å and none at 6.88 Å", "energy_meV_per_magnetic_atom": -0.7}, {"order": "spins opposed in none of the Cu–Cu pairs at 5.28 Å, all at 6.48 Å and all at 6.88 Å", "energy_meV_per_magnetic_atom": -0.7}, {"order": "parallel spins", "energy_meV_per_magnetic_atom": 0}]}, "ground_state": {"method": "r²SCAN", "program": "dft", "energy_above_hull_meV_per_atom": 13}, "notes_on_the_results": {"notes": ["By their coarse meshes of k-points, the list's energies can be several meV off.", "Spins are opposed in all of the Cu–Cu pairs at 5.28 Å and in half at 6.48 Å. The spins form alternating (1 1 −1) layers, 4.1 Å apart.", "This is the lowest state found from seven collinear starts. The list's distances and energies, per Cu, are from rougher runs with fewer k-points, on the structure relaxed from parallel spins. With the two compared states relaxed and with the full k-points, this state lies 18.8 meV per Cu below parallel spins. The list leaves out further states, from −0.1 up.", "Without a U, the gap in r²SCAN of a compound with moments on an open d shell can be several times too narrow."]}}